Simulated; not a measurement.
{"material": "amorphous SiO₂/largely crystalline HfO₂ with an oxide layer of 50% Ag and 50% Dy", "family": "dipole layers between amorphous silica and largely crystalline hafnia", "design": {"dopant": "Ag", "codopant": "Dy", "share": 50}, "added_cations_1e14_per_cm2": {"Ag": 3.63, "Dy": 3.63}, "method": "Learned potentials made this structure. NEP89 quenched the two films, and PET-MAD relaxed them, and then, with every mass set to 25 u, melted the middle of the stack at 5000 K, held it at 3200 K for 4.5 ps, cooled it to 1400 K in 9 ps and then to 100 K, and relaxed it. r²SCAN in our DFT code at 500 eV (PAW, Γ point, dipole correction) then relaxed it for up to 12 steps, towards 0.12 eV/Å. Atoms tagged 0 stayed where the potentials put them, and those tagged 2 moved as one body. The undoped stacks' and crystalline oxides' values were calculated beforehand in our DFT code, with the same PAW files. A threshold shift is the vacuum step of a blank, which is the same stack with a layer of HfO₂, less this stack's. The learned potential is poor for open 4f shells, so it melted Y in place of Dy, and only the DFT relaxation tells the two apart. There Dy is trivalent, with its 4f electrons held in the core, so their levels are left out of the gap.", "check_against_measurements": "This method missed its check: for six elements, differences between mean shifts were 0.32 V off, where 0.25 was allowed and predicting no change gives 0.44. That supports a large change's direction, and not its size. The other quantities are unchecked. No measured shift was compared for Ag. Measured with Dy alone, in other stacks: about −0.25 V from a 1 nm cap, of which an unknown share reached the interface (Van Elshocht et al., Journal of Vacuum Science and Technology B 27, 209, 2009).", "limits": "There is no silicon channel, gate metal or fixed charge, and the layer was put at the interface by hand. The potentials have no explicit long-range electrostatics. PET-MAD's energies favour large dipoles more than r²SCAN's do, so it probably exaggerates differences between layers. The slab's free faces can set its gap. The melt's height is fixed by an assumed volume for each oxide, which the added thickness mostly repeats.", "note": "This is one small glass. Its step scatters from glass to glass by 0.6 to 1.2 V, depending on the layer, so only the mean of many is a prediction. A state's shares are as our DFT code divides it among the atoms, and another division would give other shares.", "caution": "Some of these results are doubtful; see the notes after them.", "zero_of_the_shifts": "The blank only adds HfO₂ to HfO₂, which should shift nothing, yet its vacuum step lies 0.26 ± 0.05 V from that of the stack with no layer, for an unknown cause. So the zero of these shifts is unsure by about that much, and those from the blank were mostly more negative than the measured ones.", "threshold_shift_of_all_cells_V": {"mean": -0.834, "standard_error": 0.084, "cells": 120, "mean_from_the_stack_with_no_layer": -0.566}, "r2SCAN": {"vacuum_step_hafnia_less_silica_eV": -0.173, "slab_gap_eV": 2.449, "highest_filled_state_shares": {"O": 0.45, "Si": 0.0, "Hf": 0.03, "Ag": 0.51, "Dy": 0.0}, "lowest_empty_state_shares": {"O": 0.51, "Si": 0.1, "Hf": 0.01, "Ag": 0.37, "Dy": 0.02}, "threshold_shift_V": -1.684, "largest_force_left_eV_per_angstrom": 0.115, "dopants": {"Ag": {"effective_coordination_number": 4.17, "oxygen_bond_angstrom": 2.437, "share_of_its_oxygens_on_Si": 0.44, "share_of_its_oxygens_on_Hf": 0.5}, "Dy": {"effective_coordination_number": 4.69, "oxygen_bond_angstrom": 2.221, "share_of_its_oxygens_on_Si": 0.17, "share_of_its_oxygens_on_Hf": 0.78}}, "Si_O_Si_bridges": 45, "oxygens_on_one_Si": 6, "O_O_bonds": 0}, "structure_from_the_learned_potentials": {"cell_angstrom": [10.5, 10.5, 29.0], "elements": "O O Si O Si O O O O O Si Si O O O O O O O Si O O Si O O O O O Si O O O O Si O Si O Si O O Si O O O Si O O O Si O Si Si Si Si Si O O O O O O O O O Si Si Si Si O Si O Si Hf O O O Hf Hf O O O O O O Hf Hf O O O O O O O O O O O O O O O Hf Hf O O Hf Hf O O Hf Hf O O O Hf O O Hf Hf Hf O Hf O O O O O Hf O O Hf Hf O Hf O O O O Hf Hf O O Hf Hf O Ag Dy Dy O Ag Dy Dy O O Ag Ag O O O O", "tags": "0001001101111000001110110011010100000101011001001011111111001111100000001122122121212221211112212222221121111222212211221121211222112111121211121111111111111111", "positions_angstrom": [[3.497, 2.172, 6.473], [4.709, 10.22, 8.8], [0.591, 2.062, 8.834], [7.337, 2.524, 9.442], [2.102, 1.363, 6.483], [1.678, 7.81, 5.375], [0.744, 1.872, 10.417], [0.994, 9.123, 13.141], [9.574, 1.588, 8.491], [8.807, 1.03, 10.869], [6.863, 3.968, 9.917], [0.039, 4.966, 11.694], [5.698, 3.921, 11.074], [1.025, 2.388, 5.817], [9.637, 4.157, 6.566], [4.038, 8.484, 6.027], [7.383, 0.137, 8.442], [5.687, 0.768, 6.633], [4.956, 8.283, 10.867], [5.739, 4.56, 12.615], [0.05, 5.788, 10.255], [10.448, 8.305, 9.108], [4.542, 1.011, 9.84], [8.066, 4.735, 10.667], [1.365, 6.654, 7.755], [8.922, 6.267, 8.186], [8.406, 7.273, 10.628], [3.656, 5.971, 10.651], [2.509, 8.99, 6.133], [10.016, 3.429, 11.87], [2.26, 10.498, 5.607], [2.371, 8.031, 10.018], [4.19, 7.248, 8.403], [8.236, 1.189, 9.31], [9.948, 6.637, 5.84], [6.011, 10.142, 7.774], [7.526, 5.428, 6.146], [3.898, 7.472, 9.977], [5.747, 3.474, 6.547], [6.015, 9.344, 13.181], [4.978, 2.168, 7.087], [9.421, 5.819, 12.567], [2.817, 7.199, 12.903], [4.911, 2.234, 8.73], [9.001, 5.64, 6.694], [6.656, 5.952, 12.461], [5.216, 6.1, 6.507], [1.629, 1.094, 8.031], [10.076, 1.824, 11.556], [0.963, 3.523, 8.194], [5.084, 9.572, 11.933], [9.575, 6.928, 9.517], [3.031, 5.802, 12.159], [2.577, 8.759, 13.349], [8.056, 6.035, 11.655], [1.608, 5.007, 12.174], [4.15, 4.942, 12.974], [6.32, 3.594, 13.732], [6.573, 4.87, 8.6], [2.074, 9.091, 7.685], [8.954, 9.707, 14.057], [3.268, 1.641, 10.52], [0.65, 10.392, 15.36], [4.699, 8.135, 19.394], [10.47, 10.211, 13.909], [6.244, 4.941, 6.993], [4.938, 7.596, 7.035], [1.471, 7.997, 8.681], [6.199, 8.6, 7.307], [1.042, 6.544, 6.156], [1.518, 5.007, 5.872], [0.704, 3.779, 6.592], [9.732, 9.161, 19.401], [2.887, 2.402, 18.276], [6.32, 6.629, 21.81], [9.82, 4.106, 21.62], [6.487, 4.24, 19.353], [8.07, 5.514, 22.102], [8.066, 9.393, 23.556], [8.072, 0.046, 19.98], [6.32, 4.105, 21.618], [2.642, 7.84, 17.832], [2.82, 6.629, 21.812], [1.007, 8.036, 19.736], [4.569, 5.515, 22.102], [1.068, 0.266, 22.088], [8.073, 6.954, 23.622], [9.846, 5.323, 17.92], [9.819, 1.386, 21.802], [7.148, 8.18, 16.235], [10.101, 8.045, 17.593], [1.261, 6.888, 15.947], [4.558, 4.798, 19.88], [4.567, 9.394, 23.56], [4.57, 6.953, 23.625], [5.386, 1.182, 15.615], [6.317, 9.357, 21.607], [4.568, 4.14, 23.571], [9.82, 6.632, 21.8], [4.568, 1.698, 23.617], [9.82, 9.36, 21.605], [6.32, 8.104, 23.193], [6.358, 9.26, 19.483], [6.026, 2.719, 17.971], [2.82, 9.355, 21.606], [8.154, 6.836, 17.235], [9.784, 4.011, 19.521], [8.002, 2.285, 16.181], [4.503, 0.116, 19.837], [1.069, 5.514, 22.101], [9.82, 8.102, 23.187], [1.07, 4.14, 23.573], [1.069, 1.698, 23.619], [2.38, 5.109, 17.802], [2.82, 8.103, 23.193], [2.819, 1.381, 21.801], [3.022, 8.883, 14.89], [2.679, 4.012, 19.466], [9.82, 2.848, 23.2], [6.319, 2.847, 23.198], [7.967, 8.068, 19.118], [1.062, 1.378, 18.46], [8.068, 4.14, 23.575], [1.065, 3.758, 15.155], [2.818, 4.105, 21.617], [10.031, 2.669, 17.862], [6.576, 10.49, 17.841], [4.568, 0.265, 22.086], [1.065, 6.953, 23.622], [6.319, 1.381, 21.804], [6.052, 3.023, 15.701], [1.643, 8.847, 16.306], [8.069, 1.698, 23.621], [2.861, 9.099, 19.466], [1.116, 0.057, 19.968], [6.732, 5.51, 17.826], [1.05, 5.331, 19.963], [1.068, 9.393, 23.559], [0.987, 6.595, 18.242], [8.069, 0.268, 22.087], [0.993, 2.801, 19.895], [9.796, 0.191, 18.062], [8.106, 1.426, 18.098], [2.819, 2.847, 23.196], [4.526, 4.17, 15.961], [3.163, 3.783, 9.842], [6.922, 9.897, 15.048], [9.676, 3.915, 16.015], [8.142, 5.262, 20.051], [9.474, 7.461, 14.537], [4.543, 1.062, 17.755], [2.594, 5.05, 15.61], [0.05, 1.071, 12.916], [3.497, 9.736, 12.425], [2.556, 1.599, 12.61], [4.654, 6.439, 17.823], [2.449, 10.33, 17.714], [5.482, 0.413, 11.064], [8.604, 5.74, 15.622], [8.07, 2.817, 19.525]]}, "structure_after_r2SCAN": {"cell_angstrom": [10.5, 10.5, 29.0], "elements": "O O Si O Si O O O O O Si Si O O O O O O O Si O O Si O O O O O Si O O O O Si O Si O Si O O Si O O O Si O O O Si O Si Si Si Si Si O O O O O O O O O Si Si Si Si O Si O Si Hf O O O Hf Hf O O O O O O Hf Hf O O O O O O O O O O O O O O O Hf Hf O O Hf Hf O O Hf Hf O O O Hf O O Hf Hf Hf O Hf O O O O O Hf O O Hf Hf O Hf O O O O Hf Hf O O Hf Hf O Ag Dy Dy O Ag Dy Dy O O Ag Ag O O O O", "tags": "0001001101111000001110110011010100000101011001001011111111001111100000001122122121212221211112212222221121111222212211221121211222112111121211121111111111111111", "positions_angstrom": [[3.497, 2.172, 6.473], [4.709, 10.22, 8.8], [0.591, 2.062, 8.834], [7.349, 2.532, 9.408], [2.102, 1.363, 6.483], [1.678, 7.81, 5.375], [0.771, 1.85, 10.41], [1.147, 9.231, 12.912], [9.574, 1.588, 8.491], [8.815, 1.047, 10.858], [6.873, 3.965, 9.903], [0.068, 4.983, 11.629], [5.682, 3.947, 11.022], [1.025, 2.388, 5.817], [9.637, 4.157, 6.566], [4.038, 8.484, 6.027], [7.383, 0.137, 8.442], [5.687, 0.768, 6.633], [5.049, 8.261, 10.764], [5.778, 4.577, 12.558], [0.074, 5.785, 10.188], [10.448, 8.305, 9.108], [4.576, 1.018, 9.868], [8.079, 4.724, 10.655], [1.365, 6.654, 7.755], [8.922, 6.267, 8.186], [8.401, 7.278, 10.59], [3.705, 5.936, 10.56], [2.509, 8.99, 6.133], [10.059, 3.444, 11.839], [2.26, 10.498, 5.607], [2.388, 8.025, 10.004], [4.19, 7.248, 8.403], [8.236, 1.189, 9.31], [9.948, 6.637, 5.84], [6.011, 10.142, 7.774], [7.526, 5.428, 6.146], [3.92, 7.472, 9.962], [5.747, 3.474, 6.547], [6.195, 9.221, 13.005], [4.978, 2.168, 7.087], [9.458, 5.848, 12.476], [2.896, 7.287, 12.63], [4.911, 2.234, 8.73], [9.001, 5.64, 6.694], [6.662, 5.981, 12.409], [5.216, 6.1, 6.507], [1.629, 1.094, 8.031], [10.093, 1.826, 11.542], [0.963, 3.523, 8.194], [5.234, 9.562, 11.811], [9.58, 6.935, 9.502], [3.069, 5.827, 12.056], [2.72, 8.837, 13.115], [8.066, 6.043, 11.616], [1.638, 5.052, 12.113], [4.177, 4.984, 12.935], [6.424, 3.571, 13.584], [6.573, 4.87, 8.6], [2.074, 9.091, 7.685], [9.16, 9.519, 14.003], [3.365, 1.652, 10.673], [0.869, 10.334, 15.229], [4.969, 7.71, 18.809], [10.61, 10.178, 13.814], [6.244, 4.941, 6.993], [4.938, 7.596, 7.035], [1.471, 7.997, 8.681], [6.199, 8.6, 7.307], [1.042, 6.544, 6.156], [1.518, 5.007, 5.872], [0.704, 3.779, 6.592], [9.973, 8.78, 18.945], [3.136, 2.023, 17.793], [6.558, 6.245, 21.318], [10.058, 3.722, 21.129], [6.73, 3.811, 18.933], [8.307, 5.13, 21.611], [8.303, 9.009, 23.064], [8.267, -0.339, 19.481], [6.558, 3.72, 21.127], [2.832, 7.452, 17.376], [3.057, 6.244, 21.32], [1.24, 7.65, 19.307], [4.807, 5.13, 21.61], [1.306, -0.118, 21.596], [8.31, 6.57, 23.131], [10.103, 4.95, 17.441], [10.056, 1.001, 21.31], [7.341, 7.663, 15.826], [10.403, 7.71, 17.116], [1.528, 6.578, 15.41], [4.799, 4.446, 19.367], [4.805, 9.01, 23.068], [4.807, 6.569, 23.134], [5.574, 1.106, 15.278], [6.554, 8.973, 21.115], [4.805, 3.756, 23.08], [10.057, 6.247, 21.309], [4.805, 1.314, 23.125], [10.057, 8.976, 21.113], [6.558, 7.719, 22.701], [6.609, 8.853, 18.973], [6.225, 2.251, 17.687], [3.057, 8.97, 21.114], [8.376, 6.304, 16.774], [10.036, 3.636, 19.04], [8.227, 2.031, 15.806], [4.772, -0.326, 19.356], [1.306, 5.13, 21.609], [10.057, 7.718, 22.696], [1.308, 3.756, 23.081], [1.306, 1.313, 23.127], [2.492, 4.679, 17.311], [3.057, 7.719, 22.701], [3.056, 0.997, 21.309], [3.188, 8.84, 14.641], [2.925, 3.632, 18.969], [10.057, 2.463, 22.708], [6.556, 2.463, 22.707], [8.227, 7.664, 18.625], [1.303, 0.999, 17.986], [8.306, 3.756, 23.083], [1.454, 3.279, 14.557], [3.055, 3.72, 21.125], [10.279, 2.302, 17.386], [6.834, 10.073, 17.277], [4.805, -0.119, 21.595], [1.302, 6.569, 23.131], [6.556, 0.997, 21.312], [6.303, 2.917, 15.544], [1.77, 8.547, 15.978], [8.306, 1.314, 23.129], [3.123, 8.694, 19.008], [1.339, -0.324, 19.488], [7.115, 4.75, 17.166], [1.29, 4.95, 19.496], [1.305, 9.009, 23.067], [1.218, 6.215, 17.816], [8.306, -0.116, 21.595], [1.241, 2.421, 19.405], [10.009, -0.175, 17.637], [8.348, 1.062, 17.675], [3.057, 2.463, 22.705], [4.794, 4.151, 15.794], [3.176, 3.722, 9.882], [7.126, 9.582, 14.891], [9.992, 3.487, 15.524], [8.367, 4.904, 19.531], [9.953, 7.302, 14.386], [4.744, 0.654, 17.26], [2.844, 4.748, 15.167], [-0.031, 1.09, 12.927], [3.665, 9.808, 12.25], [2.512, 2.153, 12.848], [5.017, 6.068, 17.211], [2.696, 9.936, 17.33], [5.654, 0.416, 10.968], [8.974, 5.34, 15.16], [8.348, 2.426, 19.11]]}, "notes_on_the_results": {"known_limit": "Where our DFT code holds a lanthanide's 4f shell in the core, it uses pslibrary's PAW files with an added f projector. That projector was set by agreement with VASP, so a repeat in VASP isn't wholly independent. "}, "run_times": ["melt and quench of 2 cells with the learned potential PET-MAD, 64 runs (160 atoms): 2,062 to 4,887 s each on 4 vCPUs (AMD EPYC, Intel Xeon).", "r²SCAN relaxation in our DFT code, 120 runs (160 atoms): 135 to 909 s each on 16 vCPUs (AMD EPYC, Intel Xeon).", "HSE06 single point in our DFT code, 3 runs (160 atoms): 547 to 818 s each on 16 vCPUs (AMD EPYC)."]}